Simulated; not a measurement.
{"formula": "Ba3Bi2(PO4)4", "space_group": "C2/c", "property": "surface energy and band edges", "of": {"face": "(2 0 -1)", "termination": "BiO, with 3 O at 0.65 Å beneath it as cut"}, "method": {"name": "r²SCAN on a slab, with HSE06 for the band edges that are marked so", "program": "dft", "known_error": "In our tests on ten faces, ionisation energies were on average 0.4 eV off in HSE06 and 0.8 in r²SCAN, and up to 1.1 and 1.7 too low (MgO), and seven faces' affinities 0.3 and 0.4 eV off on average, and up to 0.9 and 1.2; the surface energy is untested."}, "notes": ["The band edges are the crystal's own, and leave out the face's states in the gap.", "The cut parts a slightly buckled plane of atoms, and a face that ends in the whole plane can have very different values.", "The cut breaks 10.4 Ba–O (2.70 to 3.12 Å) and 6.2 Bi–O (2.20 to 2.60 Å) bonds per nm², for the two new faces together.", "The slab is bare and stoichiometric. A learned potential (PET-OMat) chose its cut and starting positions, from which r²SCAN relaxed it, with its middle held. A reconstruction may have been missed.", "The remaining notes are on the crystal's structure and ground state.", "With spin–orbit coupling a gap in r²SCAN is usually too narrow, so it needn't be nearer the real one than the gap without."], "caution": "The crystal's structure or ground state is in some doubt; see the notes after the results.", "values": {"surface_energy_J_per_m2": 0.59, "ionisation_energy_eV": 6.76, "electron_affinity_eV": 2.21, "ionisation_energy_hse06_eV": 7.55, "electron_affinity_hse06_eV": 2.01, "gap_at_face_eV": 3.17, "filled_surface_states_above_valence_top_eV": 0.31, "empty_surface_states_below_conduction_bottom_eV": 1.06, "tensile_surface_stress_averaged_over_directions_N_per_m": 1.1, "outer_atoms_move_out_from_slab_middle_A": {"Bi": -0.47, "O": 0.06}}, "structure": {"cell": {"a": 20.474, "b": 8.804, "c": 8.739, "beta": 109.99}, "sites": [["Ba", "4e", 0, 0.0548, 0.25], ["Ba", "8f", 0.2166, 0.0622, 0.7744], ["Bi", "8f", 0.0812, 0.4418, 0.6843], ["P", "8f", 0.1112, 0.2127, 0.9876], ["P", "8f", 0.1447, 0.3061, 0.4508], ["O", "8f", 0.0651, 0.319, 0.4031], ["O", "8f", 0.0737, 0.0889, 0.0467], ["O", "8f", 0.0795, 0.3736, -0.0034], ["O", "8f", 0.0949, 0.1934, 0.7987], ["O", "8f", 0.1695, 0.4263, 0.3517], ["O", "8f", 0.1733, 0.358, 0.6347], ["O", "8f", 0.1708, 0.1485, 0.4386], ["O", "8f", 0.1896, 0.2079, 0.0731]], "relaxed_in": "r²SCAN", "starting_structure": "a measured one from the Crystallography Open Database", "slab": {"atoms": 150, "thickness_A": 23.0, "surface_cell": {"a": 8.8, "b": 11.81, "gamma": 68.1}}}, "ground_state": {"method": "r²SCAN", "program": "dft", "energy_above_hull_meV_per_atom": 0, "magnetic_order": "none"}, "notes_on_the_results": {"notes": ["The values leave out spin–orbit coupling, which takes the crystal's gap from 4.54 to 3.76 eV, and can move both band edges.", "The remaining notes are on the crystal's structure and ground state.", "The ground state's band edges weren't searched for again with spin–orbit coupling, so its gap with that may be too wide.", "Without spin–orbit coupling, a wide gap in r²SCAN of an oxide of Bi is typically within about 10% of the measured edge of absorption."]}, "run_times": {"this_property": ["The learned potential PET-OMat, first guess at the structure, which DFT may not use (50 atoms): 12 s on 4 vCPUs (AMD EPYC).", "The learned potential PET-OMat, screening and relaxations of candidate slabs, 4 runs: from 4.5 min (at most 128 atoms, 1 face) to 19 min (at most 200 atoms, 6 faces) on 16 vCPUs (AMD EPYC), summing to 41 min.", "r²SCAN relaxation in a fixed cell, 10 runs (4 k-points, cell with vacuum): from 48 s (100 atoms, 8 steps) to 3.4 min (150 atoms, 17 steps) on 16 vCPUs (AMD EPYC), summing to 16 min.", "r²SCAN single point, 17 runs: from 12 s (50 atoms, 18 k-points) to 1.9 min (150 atoms, 6 k-points, cell with vacuum) on 16 vCPUs (AMD EPYC), summing to 14 min.", "r²SCAN single point with band energies, 6 runs: from 11 s (50 atoms, 12 k-points, bands at 1 k-point) to 3.8 min (150 atoms, 6 k-points, bands at 17 k-points, cell with vacuum) on 16 vCPUs (AMD EPYC), summing to 18 min.", "r²SCAN single point with band energies (50 atoms, 9 k-points, bands at 1 k-point): 26 s on 4 vCPUs (AMD EPYC).", "HSE06 single point with band energies (50 atoms, 9 k-points, bands at 2 k-points): 29 s on 16 vCPUs (AMD EPYC).", "HSE06 single point, 4 runs (100 atoms, 4 k-points, cell with vacuum): 2.0 to 3.5 min each on 16 vCPUs (AMD EPYC), summing to 12 min.", "Together these used 27 vCPU-hours.", "These runs were for 5 cuts of its faces together."]}}